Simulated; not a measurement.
{"material": "amorphous W₆₂Si₃₈", "nominal_atomic_percent": {"Si": 38.0, "W": 62.0}, "how_its_cells_were_made": "The learned potential PET-MAD-S 1.6 cooled 6 melts of about 100 atoms (starting temperature 2800 to 3200 K) at 31 to 35 K/ps, with its pressure corrected to DFT's, to 45% of their starting temperature, and then to 300 K in a few ps. VASP, in r²SCAN at one k-point, without spin, then relaxed each glass's atoms and volume at 0 K. So fast a quench leaves more disorder than a real glass has, and the composition may really crystallise or unmix.", "cell": "Number 2 of 5. One cell's values scatter about the glass's.", "atoms_in_the_cell": {"Si": 38, "W": 62}, "structure": {"method": "A learned potential's quench, relaxed in r²SCAN by VASP.", "cubic_cell_side_angstrom": 11.432, "positions_angstrom": {"Si": [[3.83, 8.51, 10.48], [1.74, 5.14, 2.68], [1.5, 9.4, 7.34], [1.84, 9.52, 2.27], [9.62, 5.65, 2.16], [10.24, 7.86, 5.05], [7.21, 0.27, 0.12], [10.03, 3.78, 7.21], [4.53, 2.24, 2.35], [9.11, 0.84, 9.81], [8.22, 2.41, 8.18], [6.05, 7.04, 2.69], [5.6, 11.27, 2.03], [9.18, 1.09, 5.82], [7.17, 0.29, 4.14], [1.28, 1.61, 5.91], [4.45, 1.14, 4.92], [6.24, 5.02, 10.24], [1.12, 3.8, 10.9], [0.57, 1.59, 1.96], [2.83, 6.97, 1.54], [1.01, 6.2, 4.9], [9.92, 5.63, 11.07], [3.61, 3.49, 9.61], [9.81, 8.9, 7.26], [2.93, 5.76, 10.41], [0.54, 8.63, 11.16], [11.19, 2.95, 4.1], [8.7, 3.67, 1.37], [1.6, 0.21, 8.23], [6.25, 9.31, 9.89], [0.19, 0.88, 10.33], [3.06, 4.76, 5.19], [6.98, 6.22, 7.74], [2.61, 1.53, 10.7], [8.27, 2.79, 4.34], [0.85, 6.66, 7.22], [5.41, 8.18, 5.93]], "W": [[9.87, 5.21, 4.6], [11.26, 3.87, 1.61], [2.87, 0.48, 1.57], [4.37, 9.53, 8.16], [6.57, 1.73, 6.39], [9.67, 1.36, 0.79], [3.82, 7.74, 3.9], [7.54, 2.8, 10.69], [5.23, 5.59, 6.03], [5.86, 10.7, 6.19], [5.0, 6.56, 0.28], [9.75, 8.12, 0.76], [10.76, 1.41, 7.85], [8.52, 7.73, 3.1], [7.68, 4.27, 6.36], [0.81, 4.09, 6.2], [5.97, 4.18, 1.34], [7.3, 5.02, 3.52], [4.73, 10.89, 10.96], [0.15, 5.14, 9.0], [5.09, 2.08, 11.11], [6.78, 8.8, 0.88], [1.43, 2.75, 8.67], [10.44, 7.52, 9.37], [4.19, 9.11, 1.49], [2.95, 11.08, 6.23], [5.71, 3.49, 8.33], [8.57, 4.87, 9.09], [2.17, 10.44, 10.5], [7.69, 6.11, 0.79], [7.64, 7.13, 5.44], [1.83, 7.76, 9.2], [7.23, 8.8, 7.72], [11.17, 10.13, 9.03], [0.06, 7.0, 2.89], [8.66, 9.94, 5.09], [0.79, 6.21, 0.25], [2.35, 2.91, 3.58], [6.56, 0.55, 9.11], [9.93, 0.73, 3.5], [9.81, 6.35, 6.99], [8.6, 11.11, 7.67], [7.19, 1.86, 2.2], [8.77, 9.93, 10.37], [11.35, 10.73, 0.96], [10.74, 9.56, 3.23], [3.54, 2.76, 6.65], [8.46, 10.46, 2.01], [4.83, 6.82, 8.9], [5.47, 3.34, 4.45], [3.76, 10.41, 3.87], [1.38, 8.83, 4.79], [10.28, 3.05, 10.12], [7.77, 7.31, 9.97], [3.16, 3.89, 0.83], [4.28, 5.28, 3.0], [6.21, 9.32, 3.68], [3.1, 7.65, 6.53], [2.97, 5.18, 7.89], [1.24, 0.11, 3.86], [4.01, 0.99, 8.56], [11.21, 10.8, 6.04]]}}, "density": {"method": "The volume that VASP's r²SCAN gave after the learned potential's quench.", "known_error": "Against 31 measured amorphous metals it was 3% high on average, and its root-mean-square error in a change was 9%.", "g_per_cm3": 13.9}, "resistivity": {"method": "Calculated by the Kubo–Greenwood formula, in r²SCAN without spin, by our plane-wave PAW DFT code, at 500 eV on a shifted 3×3×3 mesh. The formula's delta function is broadened to a half-width of 0.1 eV at 1/e of its height. The conductivity is averaged over the axes. The structure is VASP's relaxed one, with no thermal motion, so the temperature enters only by the Fermi function. Spin–orbit coupling, localisation beyond the cell, and a real sample's impurities, voids and surfaces are left out.", "known_error": "It narrowly missed our bar on 93 measured amorphous metals with under 40% of Mn, Fe and Co. It was about 10% low on average, and the root-mean-square error of the logarithm was 26% (32% among films), against 53% for one constant. By a split made afterwards, the 71 that are based on transition metals give 21% against 28%, with 83% of clearly different pairs in the right order, where our bar is 85%. All ten that measure over 300 µΩ cm came out at 0.4 to 0.7 of that. Only one of the 93 held nitrogen, and none was a boride or phosphide of an early transition metal.", "at_300_k_microohm_cm": 204.0, "at_other_broadenings_microohm_cm": {"0.05 eV": 195.0, "0.2 eV": 188.0, "0.4 eV": 175.0}, "notes_on_the_results": {"cautions": ["The ten checked alloys that were calculated at over 200 µΩ cm came out at 0.5 to 1.4 of their measured values, and mostly too low."]}}, "density_of_states": {"method": "Our sums over the same levels, in r²SCAN without spin, by our plane-wave PAW DFT code, each broadened by exp(−x²/s²) with s = 0.15 eV, and counting both spins.", "known_error": "It wasn't checked against measurements. A measured Sommerfeld coefficient is larger than the bare one, by the electrons' coupling to vibrations and spins.", "at_the_fermi_level_per_ev_and_atom": 0.47}, "run_times": ["r²SCAN ground state and Kubo–Greenwood sums in our DFT code (100 atoms): 135 s on 16 vCPUs (AMD EPYC)."]}